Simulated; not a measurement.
{"formula": "NaCeS2", "space_group": "R-3m", "property": "effective masses", "method": {"name": "r²SCAN without spin–orbit coupling or phonons, as the bare bands' conductivity masses, averaged over each edge's carriers at 300 K", "program": "The DFT code and BoltzTraP2 26.3.1"}, "notes": ["A carrier's mass is the harmonic mean over directions.", "The distance to the next band is the least at one k-point, among the states within 0.1 eV of the edge.", "A density-of-states mass is that of one band with both spins which would hold as many carriers.", "The moments are held in their order, which a real crystal may have lost at 300 K. Another order, even of nearly the same energy, can halve or double a heavy mass.", "Values are capped at 50 mₑ. A heavier mass is only rough, and the interpolation's noise can make it far too light.", "Coordinates of k are in the reciprocal axes of the conventional cell.", "The remaining notes are on the crystal's structure and ground state.", "r²SCAN leaves the 4f electron of trivalent Ce at the Fermi level, which can make an insulator a metal. A partly filled 4f shell has several states in r²SCAN, and a calculation can end in one that is up to 0.1 eV per atom above the lowest.", "r²SCAN can choose the wrong magnetic order, or give one to a crystal that really has none."], "caution": "Some of these results are doubtful; see the notes after them.", "structure": {"cell": {"a": 4.17, "c": 19.843}, "sites": [["Na", "3a", 0, 0, 0], ["Ce", "3b", 0, 0, 0.5], ["S", "6c", 0, 0, 0.245]], "relaxed_in": "r²SCAN", "starting_structure": "a calculated one from the Materials Project"}, "values": {"electron_mass_mₑ": 6.1, "electron_masses_by_direction_mₑ": {"in the ab plane": 6.4, "along c": 5.6}, "electron_density_of_states_mass_mₑ": 8.3, "effective_density_of_conduction_states_at_300_K_per_cm3": 6e+20, "conduction_bottom_at": "zone-boundary point k = (0, 0.5, 1)", "distance_to_the_next_conduction_band_of_its_spin_eV": 0.0, "distance_to_the_conduction_bottom_of_the_other_spin_eV": 0.2, "hole_mass_mₑ": 29, "hole_masses_by_direction_mₑ": {"in the ab plane": 20, "along c": "over 50"}, "hole_density_of_states_mass_mₑ": 22, "effective_density_of_valence_states_at_300_K_per_cm3": 2.6e+21, "valence_top_at": "near k = (0.33, 0.32, 0.11)", "distance_to_the_next_valence_band_of_its_spin_eV": 2.07, "distance_to_the_valence_top_of_the_other_spin_eV": 2.05}, "ground_state": {"method": "r²SCAN", "program": "dft", "energy_above_hull_meV_per_atom": 0, "magnetic_order": "ferromagnetic", "kind_of_order_is_decided_in_this_method": false}, "notes_on_the_results": {"notes": ["Holes, whose edge lies at a point near k = (0.33, 0.32, 0.11): 19.9 mₑ in the ab plane and 410 along c, with a harmonic mean of 29.2. Their density-of-states mass, that of one band with both spins which would hold as many carriers as all their valleys do, is 21.9 mₑ. At the edge's own wavevector, the next band of its spin lies 2.49 eV lower. Among the states within 0.1 eV of the edge, that vertical distance falls to about 2.07 eV. The other spin's edge lies about 2.05 eV lower.", "The gap of these bands, 0.84 eV, is well under HSE06's, 2.91, so their edges may be other states than the real ones, or have other shapes.", "The conduction band may be cerium's 4f, which r²SCAN misplaces.", "The remaining notes are on the crystal's structure and ground state.", "Learned potentials relaxed some other structures of this formula and put them higher, and DFT didn't calculate them, so one may still be lower.", "The magnetic order is undecided, since the lowest states are too close to rank with confidence.", "The gap depends on the order: in r²SCAN and on the same k-points, another state, with opposed spins and no net moment, has a gap that is 0.06 eV wider.", "Beside the open 4f shell of trivalent Ce, the gap in r²SCAN usually opens at the 4f levels, and one of this size was typically a third of HSE06's in our tests."], "on_the_method": {"known_error": "We have no test on magnets or on bands as narrow as its electrons' and holes', whose masses depend strongly on the functional, and whose real carriers often hop as small polarons."}}, "run_times": {"this_property": ["r²SCAN single point with band energies, 3 runs (4 atoms, 512 k-points, spin-polarised): from 36 s (bands at 184 k-points) to 46 s (bands at 58 k-points) on 4 vCPUs (Intel Xeon), summing to 2.1 min.", "r²SCAN single point with band energies, 3 runs (4 atoms, 512 k-points, spin-polarised): from 12 s (bands at 292 k-points) to 18 s (bands at 320 k-points) on 16 vCPUs (Intel Xeon), summing to 45 s.", "BoltzTraP2, band interpolation and Boltzmann transport (4 atoms, 6 bands, 498 irreducible k-points): 8 s on 4 vCPUs (Intel Xeon).", "Together these used 21 vCPU-minutes."]}}